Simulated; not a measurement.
{"formula": "Sc2MgPd4Al", "space_group": "R-3m", "property": "Bader charges", "method": {"name": "r²SCAN, with Bader's analysis of the density", "program": "our DFT code", "known_error": "In our tests on over 100 crystals, our DFT code's and VASP's mean charges of an element differed by 0.01 e in the median, and by about 0.3 e at most, in perchlorates, where our DFT code's match a calculation with all the electrons."}, "notes": ["Sites are numbered by element in the order of the structure's list, and are given only where an element's atoms differ by 0.05 e or more.", "A Bader charge is not an oxidation state: in a salt it's usually smaller, and in an alloy it also counts how the atoms share the space.", "Our own script averages the atoms' charges, and gives any maximum of the density on a bond between two like atoms of a non-metal or metalloid to those atoms.", "Electrons between the atoms, as in an electride, count as an atom's unless the density has a maximum there."], "values": {"mean_charges_e": {"Sc": 1.64, "Mg": 1.56, "Pd": -1.53, "Al": 1.29}, "charges_of_unlike_sites_e": {"Pd1": -1.45, "Pd2": -1.62}, "mean_basin_volumes_Å3": {"Sc": 10.2, "Mg": 5.8, "Pd": 23.8, "Al": 9.7}}, "structure": {"cell": {"a": 4.525, "c": 22.181}, "sites": [["Sc", "6c", 0, 0, 0.2495], ["Mg", "3a", 0, 0, 0], ["Pd", "6c", 0, 0, 0.1277], ["Pd", "6c", 0, 0, 0.378], ["Al", "3b", 0, 0, 0.5]], "relaxed_in": "r²SCAN", "starting_structure": "a calculated one from the Alexandria database"}, "ground_state": {"method": "r²SCAN", "program": "our DFT code", "energy_above_hull_meV_per_atom": 0, "magnetic_order": "none"}, "run_times": {"this_property": ["Our DFT code, r²SCAN single point with Bader charges (8 atoms, 864 k-points): 23 s on 4 vCPUs (AMD EPYC)."]}}